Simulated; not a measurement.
{"formula": "AgHg2InTe4", "space_group": "I-42m", "property": "Seebeck coefficient against doping and temperature", "of": {"carriers": "holes"}, "method": {"name": "Boltzmann equation at a constant relaxation time, on HSE06's bands with spin–orbit coupling, as our own script fitted them to its levels and r²SCAN's", "program": "The DFT code and BoltzTraP2 26.3.1", "known_error": "In our tests on five undoped semimetals at 300 K, it had the wrong sign in two, and missed the measured coefficients by 8 to 79 μV/K, while it gave another, Fe₂VAl, a false gap of about 1 eV. In later tests with the DFT code on ScAs and WSi₂, whose bands overlap by over 1 eV, it had the right signs, and missed their small coefficients by up to 7 μV/K. In our tests on 16 doped crystals with gaps under 1 eV in r²SCAN, it missed 66 measured coefficients by 20 μV/K in the median, and nine in ten by under 70."}, "notes": ["BoltzTraP2 interpolated the bands from 128 k-points that symmetry leaves distinct, and misses further points near the edges by about 1 meV.", "The undoped values hang on the gap, and the coefficient above all on the assumption that electrons and holes have the same relaxation time. At 300 K they hold only for a perfect crystal, since a real one's defects can outnumber so few carriers.", "Each mass is that of one parabolic band with as many holes and the same conductivity or Seebeck coefficient. Those are of the holes alone, and count the undoped crystal's own among them.", "The values without an axis are for grains of all orientations side by side.", "While one sign of carrier conducts, the coefficient depends on how the relaxation time changes with energy, and not on its length. The second set of values has scattering in proportion to the density of states, which in doped crystals missed measurements by more, nearly always falling short, and sometimes had the wrong sign.", "Doping only moves the Fermi level in the static crystal's bands, which is crude at 10²¹ per cm³. Phonon drag and polarons are left out, and whether the crystal can be so doped or so heated isn't calculated.", "The remaining notes are on the crystal's structure and ground state.", "r²SCAN+rVV10 puts Cu's and Ag's filled d levels too high, so such a compound's gap is typically 0.6 to 1.1 eV too narrow, and can close."], "caution": "Some of these results are doubtful; see the notes after them.", "values": {"net_doping_per_cm3": [1e+18, 1e+19, 1e+20, 1e+21], "seebeck_coefficient_microvolt_per_K": {"300 K": [426, 237, 90, 27], "600 K": [75, 322, 157, 54], "900 K": [-83, 247, 206, 80]}, "seebeck_coefficient_with_scattering_by_density_of_states_microvolt_per_K": {"300 K": [259, 179, 55, 6], "600 K": [-246, -87, 98, 15], "900 K": [-135, -208, 59, 25]}, "seebeck_coefficient_by_axis_microvolt_per_K": {"a": {"300 K": [427, 238, 90, 27], "600 K": [75, 322, 156, 54], "900 K": [-84, 247, 205, 78]}, "c": {"300 K": [423, 235, 90, 27], "600 K": [75, 321, 157, 56], "900 K": [-82, 249, 207, 84]}}, "conductivity_over_relaxation_time_1e18_per_ohm_m_s": {"300 K": [0.063, 0.62, 5.8, 44], "600 K": [0.14, 0.59, 5.6, 44], "900 K": [0.63, 0.7, 5.3, 43]}, "conductivity_over_relaxation_time_by_axis_1e18_per_ohm_m_s": {"a": {"300 K": [0.063, 0.62, 5.8, 44], "600 K": [0.14, 0.59, 5.6, 43], "900 K": [0.63, 0.7, 5.3, 42]}, "c": {"300 K": [0.065, 0.63, 5.7, 45], "600 K": [0.14, 0.59, 5.6, 44], "900 K": [0.63, 0.71, 5.3, 44]}}, "undoped_seebeck_coefficient_microvolt_per_K": {"300 K": -338, "600 K": -170, "900 K": -119}, "undoped_seebeck_coefficient_with_scattering_by_density_of_states_microvolt_per_K": {"300 K": -368, "600 K": -173, "900 K": -118}, "undoped_seebeck_coefficient_by_axis_microvolt_per_K": {"a": {"300 K": -338, "600 K": -170, "900 K": -120}, "c": {"300 K": -336, "600 K": -169, "900 K": -118}}, "undoped_conductivity_over_relaxation_time_1e18_per_ohm_m_s": {"300 K": 0.0084, "600 K": 0.21, "900 K": 0.73}, "undoped_conductivity_over_relaxation_time_by_axis_1e18_per_ohm_m_s": {"a": {"300 K": 0.0083, "600 K": 0.21, "900 K": 0.73}, "c": {"300 K": 0.0085, "600 K": 0.21, "900 K": 0.73}}, "undoped_carriers_of_each_sign_per_cm3": {"300 K": 1e+16, "600 K": 3.7e+17, "900 K": 1.7e+18}, "fermi_level_below_the_valence_band_top_eV": {"300 K": [-0.06, 0.0, 0.12, 0.44], "600 K": [-0.18, -0.06, 0.09, 0.44], "900 K": [-0.27, -0.15, 0.06, 0.42]}, "conductivity_mass_in_electron_masses": {"300 K": [0.44, 0.45, 0.49, 0.64], "600 K": [0.48, 0.48, 0.51, 0.65], "900 K": [0.51, 0.52, 0.53, 0.66]}, "seebeck_mass_in_electron_masses": {"300 K": [0.6, 0.61, 0.69, 0.9], "600 K": [0.66, 0.67, 0.7, 0.92], "900 K": [0.71, 0.71, 0.73, 0.93]}, "highest_power_factor_over_relaxation_time_1e10_W_per_m_K2_s": {"300 K": 4.8, "600 K": 14, "900 K": 27}, "doping_at_that_power_factor_per_cm3": {"300 K": 7e+19, "600 K": 2e+20, "900 K": 1e+21}, "seebeck_coefficient_at_that_power_factor_microvolt_per_K": {"300 K": 112, "600 K": 127, "900 K": 80}, "with_a_coefficient_of_at_least_100_microvolt_per_K": {"highest_power_factor_over_relaxation_time_1e10_W_per_m_K2_s": {"900 K": 27}, "doping_at_that_power_factor_per_cm3": {"900 K": 6e+20}, "seebeck_coefficient_at_that_power_factor_microvolt_per_K": {"900 K": 100}}, "gap_of_these_bands_eV": 0.25}, "structure": {"cell": {"a": 6.5, "c": 12.903}, "sites": [["Ag", "2a", 0, 0, 0], ["Hg", "4d", 0, 0.5, 0.25], ["In", "2b", 0, 0, 0.5], ["Te", "8i", 0.2475, 0.2475, 0.1223]], "relaxed_in": "r²SCAN+rVV10", "starting_structure": "a calculated one, made by putting other elements into a structure from the Materials Project or the Crystallography Open Database and relaxing it with the learned potential PET-OMat"}, "ground_state": {"method": "r²SCAN+rVV10", "program": "dft", "energy_above_hull_meV_per_atom": 1, "magnetic_order": "none"}, "notes_on_the_results": {"notes": ["The bands are r²SCAN's, corrected by a fit to HSE06's own levels at 47 k-points. Near the edges the fit misses a point that is left out of it by about 10 meV, on average.", "The bands have a gap of 0.25 eV, against next to no gap or overlap in r²SCAN with spin–orbit coupling.", "Within 0.3 eV of their top, the valence bands have maxima at Γ (one valley, shared by 2 bands).", "The undoped crystal's own electrons and holes change the coefficient by 10 μV/K or more up to 10¹⁹ per cm³ at 600 K and up to 10¹⁹ at 900 K, and the second set's often at heavier doping and lower temperature too. Those values, of which some even have their sign reversed, hang on the gap, and on giving electrons and holes the same relaxation time.", "The highest power factor is sought among the dopings of 10¹⁷ to 10²¹ per cm³ that give the coefficient the carriers' own sign, and leave the Fermi level within 0.5 eV of the gap. At 900 K it is still rising at one of those limits. At 900 K its coefficient is under 100 μV/K in size, so the carriers' own conduction of heat would leave a poor thermoelectric."]}, "run_times": {"this_property": ["r²SCAN single point, 2 runs (8 atoms): 7 s (32 k-points) and 47 s (392 k-points) on 4 vCPUs.", "r²SCAN single point with band energies (8 atoms, 200 k-points, bands at 90 k-points): 15 s on 16 vCPUs (AMD EPYC).", "r²SCAN single point with band energies, 2 runs (8 atoms, 200 k-points, bands at 3 k-points): 22 s each on 4 vCPUs (AMD EPYC).", "r²SCAN+SOC single point with band energies, 6 runs (8 atoms, 200 k-points): from 20 s (bands at 8 k-points) to 59 s (bands at 70 k-points) on 16 vCPUs (AMD EPYC), summing to 3.5 min.", "Gaussian-process model of a hybrid's correction to the bands, 4 runs: 1 s each on 4 vCPUs (AMD EPYC), summing to 4 s.", "HSE06+SOC single point with band energies, 3 runs (8 atoms, 16 k-points, light settings): from 4.7 min to 8.7 min (both of those: bands at 12 k-points) on 16 vCPUs (AMD EPYC), summing to 20 min.", "BoltzTraP2, band interpolation and Boltzmann transport (8 atoms, 8 bands, 128 irreducible k-points): 5 s on 4 vCPUs (AMD EPYC).", "BoltzTraP2, band interpolation and search for valleys (8 atoms, 8 bands, 128 irreducible k-points): 6 s on 4 vCPUs (AMD EPYC).", "Together these used 6.5 vCPU-hours."]}}